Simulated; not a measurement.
{"formula": "Ag2ScAsSe4", "space_group": "Imma", "property": "effective masses", "method": {"name": "r²SCAN without spin–orbit coupling or phonons, as the bare bands' conductivity masses, averaged over each edge's carriers at 300 K", "program": "The DFT code and BoltzTraP2 26.3.1", "known_error": "Our tests don't cover masses that fail their checks, or that are from a gap under 0.1 eV."}, "notes": ["Carrier masses, by BoltzTraP2 on the DFT code's bands in r²SCAN without spin–orbit coupling, whose gap is 0.09 eV. They are averaged over the carriers in all of a band edge's valleys at 300 K, with one relaxation time. Below, k is in the reciprocal axes of the conventional cell. The figures in these notes are only a guide, and aren't given as values.", "The remaining notes are on the crystal's structure and ground state.", "r²SCAN puts Cu's and Ag's filled d levels too high, so such a compound's gap is typically 0.6 to 1.1 eV too narrow, and can close."], "caution": "Some of these results are doubtful; see the notes after them.", "structure": {"cell": {"a": 7.867, "b": 7.882, "c": 11.195}, "sites": [["Ag", "4a", 0, 0, 0], ["Ag", "4c", 0.25, 0.25, 0.25], ["Sc", "4b", 0, 0, 0.5], ["As", "4d", 0.25, 0.25, 0.75], ["Se", "8h", 0, 0.0091, 0.7443], ["Se", "8i", 0.2388, 0.25, 0.5076]], "relaxed_in": "r²SCAN", "starting_structure": "a calculated one from the Alexandria database"}, "values": {"electron_mass_mₑ": null, "hole_mass_mₑ": null}, "ground_state": {"method": "r²SCAN", "program": "dft", "energy_above_hull_meV_per_atom": 62, "magnetic_order": "none"}, "notes_on_the_results": {"notes": ["Electrons, whose edge lies at the zone-boundary point k = (0, 0.5, 0.5): 0.13 mₑ along a, 0.28 along b and 0.28 along c, with a harmonic mean of 0.20. Their density-of-states mass, with all bands and valleys, is 0.37 mₑ. At the edge's own wavevector, the next band lies 0.14 eV higher. Among the states within 0.1 eV of the edge, that vertical distance falls to about 0.09 eV.", "Holes, whose edge lies at the zone-boundary point k = (0, 0, 1): 0.10 mₑ along c, 0.31 along b and 0.60 along a, with a harmonic mean of 0.21. Their density-of-states mass, with all bands and valleys, is 0.24 mₑ. At the edge's own wavevector, the next band lies 0.45 eV lower. Among the states within 0.1 eV of the edge, that vertical distance falls to about 0.37 eV.", "With a gap under 0.1 eV the masses are unsure, since a slight error in the levels could close it, or change a light mass greatly."]}, "run_times": {"this_property": ["r²SCAN single point with band energies, 6 runs (16 atoms, 72 k-points): from 11 s (bands at 33 k-points) to 36 s (bands at 320 k-points) on 16 vCPUs (AMD EPYC), summing to 2.6 min.", "BoltzTraP2, band interpolation and Boltzmann transport (16 atoms, 4 bands, 705 irreducible k-points): 16 s on 4 vCPUs (AMD EPYC).", "Together these used 43 vCPU-minutes."]}}